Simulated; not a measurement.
{"formula": "NiV3O8", "space_group": "P1", "property": "surface energy and band edges", "of": {"face": "(0 1 0)", "terminations": ["O, with V at 1.75 Å beneath it as cut", "O, with V at 1.67 Å beneath it as cut"]}, "method": {"name": "r²SCAN+U (U = 2.4 eV on Ni and 1 eV on V) on a slab", "program": "dft"}, "notes": ["The cut isn't flat, but goes round some atoms.", "The cut breaks 12.5 V–O (2.00 to 2.24 Å) and 4.2 Ni–O (1.98 Å) bonds per nm², for the two new faces together.", "The slab's two sides differ, so its energy and stress are their means, and any pair of numbers is in the order of the terminations.", "With a U, the d or f electrons at a face may have several states, and no other was sought.", "The slab is bare and stoichiometric. A learned potential (PET-OMat) chose its cut.", "The remaining notes are on the crystal's structure and ground state.", "In our tests on oxides, the gap in r²SCAN with a U missed measured ones by 0.5 eV on average, and was about as often too wide as too narrow.", "r²SCAN+U can choose the wrong magnetic order, or give one to a crystal that really has none."], "caution": "Some of these results are doubtful; see the notes after them.", "values": {"mean_surface_energy_J_per_m2": null, "ionisation_energy_eV": null, "electron_affinity_eV": null}, "structure": {"cell": {"a": 3.796, "b": 6.261, "c": 6.298, "alpha": 74.3, "beta": 89.87, "gamma": 72.44}, "sites": [["Ni", "1a", 0, 0, 0], ["V", "1a", 0.5795, 0.828, 0.396], ["V", "1a", 0.7534, 0.6079, 0.9815], ["V", "1a", 0.8797, 0.2129, 0.4138], ["O", "1a", 0.0441, 0.9005, 0.3517], ["O", "1a", 0.1702, 0.6491, 0.9855], ["O", "1a", 0.4182, 0.1525, 0.3794], ["O", "1a", 0.5441, 0.9052, 0.0588], ["O", "1a", 0.6432, 0.7034, 0.6805], ["O", "1a", 0.7376, 0.5183, 0.3314], ["O", "1a", 0.8484, 0.3159, 0.0434], ["O", "1a", 0.9219, 0.142, 0.6801]], "relaxed_in": "r²SCAN+U (U = 2.4 eV on Ni and 1 eV on V)", "starting_structure": "a calculated one from the Alexandria database", "slab": {"atoms": 72, "thickness_A": 17.2, "surface_cell": {"a": 6.3, "b": 7.59, "gamma": 90.1}}}, "ground_state": {"method": "r²SCAN+U", "program": "dft", "energy_above_hull_meV_per_atom": 51, "magnetic_order": "ferromagnetic", "kind_of_order_is_decided_in_this_method": false}, "notes_on_the_results": {"notes": ["Those differ slightly, which adds to the error of any difference between the runs, and can by itself fail a check.", "As cut, the slab has an electric field inside, from a polar cut or from charge that passes between its sides, and it wasn't relaxed. Another termination of this face needn't have one. Such a field tilts a slab's levels, and makes its energy depend on its thickness. So its figures are unreliable, and none is given as a value.", "The remaining notes are on the crystal's structure and ground state.", "The crystal's relaxation began in space group Cm with 12 atoms in the primitive cell, and didn't keep that symmetry.", "The magnetic order is undecided, since the lowest states are too close to rank with confidence."], "on_the_method": {"known_error": "None applies, since it gives no value."}}, "run_times": {"this_property": ["The learned potential PET-OMat, first guess at the structure, which DFT may not use (24 atoms): 10 s on 4 vCPUs (AMD EPYC).", "The learned potential PET-OMat, screening and relaxations of candidate slabs, 8 runs: from 10 s (at most 96 atoms) to 6.8 min (at most 96 atoms, 1 face) on 16 vCPUs, summing to 35 min.", "r²SCAN+U single point, 25 runs (spin-polarised): from 26 s (24 atoms, 120 k-points) to 19 min (72 atoms, 81 k-points, cell with vacuum) on 16 vCPUs, summing to 2.3 h.", "r²SCAN+U single point, 6 runs (spin-polarised, cell with vacuum): from 18 min (216 atoms, 8 k-points) to 45 min (216 atoms, 24 k-points) on 32 vCPUs, summing to 3.1 h.", "r²SCAN+U single point, with its SCF unconverged (144 atoms, 15 k-points, spin-polarised, cell with vacuum): 3.5 h on 32 vCPUs (AMD EPYC).", "r²SCAN+U single point, out of memory, 2 runs (144 atoms, spin-polarised, cell with vacuum): 17 s (15 k-points) and 22 s (36 k-points) on 32 vCPUs.", "r²SCAN+U single point (144 atoms, 15 k-points, spin-polarised, cell with vacuum): 58 min on 32 vCPUs (AMD EPYC).", "r²SCAN+U single point, unfinished (144 atoms, 45 k-points, spin-polarised, cell with vacuum): 44 min on 32 vCPUs (AMD EPYC).", "r²SCAN+U relaxation in a fixed cell, 5 runs (spin-polarised): from 81 s (24 atoms, 120 k-points, 7 steps) to 28 min (144 atoms, 6 k-points, cell with vacuum, 18 steps) on 16 vCPUs (AMD EPYC), summing to 63 min.", "r²SCAN+U relaxation in a fixed cell, 3 runs (216 atoms, spin-polarised, cell with vacuum): from 25 min (10 k-points, 7 steps) to 43 min (6 k-points, 15 steps) on 32 vCPUs (AMD EPYC), summing to 1.8 h.", "r²SCAN+U single point with band energies (216 atoms, 24 k-points, bands at 11 k-points, spin-polarised, cell with vacuum): 50 min on 32 vCPUs (Intel Xeon).", "r²SCAN+U single point with band energies, 2 runs (spin-polarised): 15 s (12 atoms, 128 k-points, bands at 1 k-point) and 18 min (216 atoms, 8 k-points, bands at 11 k-points, cell with vacuum) on 16 vCPUs (AMD EPYC).", "r²SCAN+U single point with band energies (12 atoms, 72 k-points, bands at 1 k-point, spin-polarised): 22 s on 4 vCPUs (AMD EPYC).", "HSE06 single point with band energies (12 atoms, 72 k-points, bands at 5 k-points, spin-polarised): 62 s on 16 vCPUs (AMD EPYC).", "Together these used 418 vCPU-hours.", "These runs were for 9 cuts of its faces together."]}}